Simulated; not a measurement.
{"formula": "NaSr3RuO6", "space_group": "R-3c", "property": "dielectric response", "method": {"name": "r²SCAN finite displacements for the vibrations and the Born charges, by forces and Berry phases, and HSE06 perturbation theory for the electronic permittivity, at 0 K, in its magnetic order", "program": "dft", "known_error": "In our tests of this method on magnetic insulators in which HSE06 gave a value, most of them with a U, the electronic permittivity was typically 5% from the measured one (12 crystals, whose mean errors reached 10%), and the static one typically 7% (15, many measured at room temperature, whose mean errors reached 21%), but no tested crystal had a moment on a 4d or 5d metal."}, "notes": ["Perturbation theory here doesn't take r²SCAN with spin, so the electronic permittivity is HSE06's, on the same structure.", "The indices and the reflectance, at normal incidence, hold well below the gap and above the vibrations, and the polarisability is by Clausius and Mossotti's relation. A single permittivity is a mean over directions, and the single index and the reflectance follow from the mean electronic permittivity. The principal indices are listed lowest first, and the birefringence is their spread.", "Tensors have x along a and y in the plane of a and b, and a Born tensor is that of the atom at its site's listed position, with a row for each direction of the field.", "The listed frequencies are harmonic, at Γ and transverse, with each degenerate set given once. Stability away from Γ wasn't calculated.", "The remaining notes are on the crystal's structure and ground state.", "r²SCAN can choose the wrong magnetic order, or give one to a crystal that really has none."], "caution": "The crystal's structure or ground state is in some doubt; see the notes after the results.", "values": {"static_permittivity": 14.1, "electronic_permittivity": 4.16, "ionic_permittivity": 9.9, "refractive_index": 2.04, "principal_refractive_indices": [2.001, 2.057, 2.057], "birefringence": 0.056, "reflectance_below_the_gap": 0.117, "electronic_polarisability_Å3_per_formula_unit": 18.9, "static_permittivity_tensor": [[15.4, 0, 0], [0, 15.4, 0], [0, 0, 11.4]], "electronic_permittivity_tensor": [[4.23, 0, 0], [0, 4.23, 0], [0, 0, 4.0]], "born_charges_e": [{"site": "Na", "mean": 0.95, "tensor": [[0.69, 0, 0], [0, 0.69, 0], [0, 0, 1.47]]}, {"site": "Sr", "mean": 2.62, "tensor": [[2.56, 0, 0], [0, 2.95, 0.59], [0, 0.51, 2.33]]}, {"site": "Ru", "mean": 5.32, "tensor": [[5.45, 0.1, 0], [-0.1, 5.45, 0], [0, 0, 5.06]]}, {"site": "O", "mean": -2.35, "tensor": [[-1.97, 0.61, -0.46], [0.47, -2.83, 0.98], [-0.46, 1.0, -2.25]]}], "infrared_active_frequencies_cm-1": [109, 114, 139, 166, 181, 195, 213, 270, 314, 317, 339, 365, 389, 398, 466, 469, 536], "permittivity_that_each_adds": [0.22, 0.04, 0.02, 0.64, 1.52, 2.55, 0.44, 0.02, 0.57, 0.01, 0.02, 0.83, 0.41, 0.74, 0.64, 0.78, 0.45], "other_optical_frequencies_cm-1": [114, 124, 126, 133, 139, 163, 188, 190, 195, 204, 225, 243, 259, 296, 309, 377, 396, 401, 426, 442, 513, 529, 547, 638, 652], "highest_polar_longitudinal_frequency_cm-1": 655}, "structure": {"cell": {"a": 9.632, "c": 11.511}, "sites": [["Na", "6a", 0, 0, 0.25], ["Sr", "18e", 0.3581, 0, 0.25], ["Ru", "6b", 0, 0, 0], ["O", "36f", 0.0229, 0.1774, 0.4005]], "relaxed_in": "r²SCAN", "starting_structure": "a measured one from the Crystallography Open Database"}, "ground_state": {"method": "r²SCAN", "program": "dft", "energy_above_hull_meV_per_atom": 0, "magnetic_order": "antiferromagnetic"}, "notes_on_the_results": {"notes": ["Of the 9.90 that the ions add to the mean permittivity, 2.55 comes from the vibration at 195 cm⁻¹ (kinetic energy 39% Na, 36% Sr and 20% O), 1.52 from that at 181 cm⁻¹ (47% Ru, 30% O and 18% Sr) and 0.83 from that at 365 cm⁻¹ (73% O and 23% Ru). The lowest vibration that adds 0.1 or more is at 109 cm⁻¹ (93% Sr), and adds 0.22. The polar vibrations' mean frequency, weighted by what each adds and taken over inverse squares, is 224 cm⁻¹.", "The lowest optical vibration's kinetic energy is 93% Sr, and the highest one's 100% O.", "The structure's symmetry forbids piezoelectricity.", "For comparison, the crystal was relaxed again and calculated wholly in PBEsol, with a U of 3.5 eV on Ru. Its volume there is 1.9% smaller. Its gap on the k-mesh is then 1.62 eV. That gives a mean electronic permittivity of 5.10 and a static one of 15.3, with the lowest vibration at 108 cm⁻¹. That relaxation, and any run in PBEsol with phonons or Berry phases, count in this record's times, but not in its values.", "The remaining notes are on the crystal's structure and ground state.", "Without a U, the gap in r²SCAN of a compound with moments on an open d shell can be several times too narrow.", "The ground state leaves out spin–orbit coupling, which is strong on Ru, and can change or remove the moments, and with them the order and any gap."]}, "run_times": {"this_property": ["r²SCAN finite-difference Γ-point phonons with their ground state (22 atoms, 54 k-points, spin-polarised): 5.0 min on 16 vCPUs (AMD EPYC).", "r²SCAN single point with Berry-phase polarisation, 13 runs (22 atoms, 5×5×5 k-mesh, spin-polarised): 12 to 45 s each on 16 vCPUs (AMD EPYC), summing to 8.1 min.", "HSE06 single point (22 atoms, 3×3×3 k-mesh, spin-polarised): 38 s on 16 vCPUs (AMD EPYC).", "HSE06 DFPT permittivity and Born charges with their ground state (22 atoms, 3×3×3 k-mesh, further k-points of its own for the field's response, spin-polarised): 3.5 min on 32 vCPUs (AMD EPYC).", "PBEsol+U single point (22 atoms, 32 k-points, spin-polarised): 11 s on 4 vCPUs (AMD EPYC).", "PBEsol+U single point (22 atoms, 128 k-points, spin-polarised): 14 s on 16 vCPUs (AMD EPYC).", "PBEsol+U relaxation (22 atoms, 32 k-points, spin-polarised, 6 steps): 11 s on 16 vCPUs (AMD EPYC).", "PBEsol+U single point with band energies, 2 runs (22 atoms, 128 k-points, spin-polarised): 17 s (bands at 56 k-points) and 17 s (bands at 36 k-points) on 16 vCPUs (AMD EPYC).", "PBEsol+U DFPT Γ-point phonons, permittivity and Born charges with their ground state (22 atoms, 54 k-points, further k-points of its own for the field's response, spin-polarised): 1.8 min on 16 vCPUs (AMD EPYC).", "Together these used 6.3 vCPU-hours."]}}